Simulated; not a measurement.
{"reaction": "Sb(OEt)3 → Sb(OH)(OEt)2 + C2H4", "what": "Loss of an alkene from OEt in triethoxoantimony, in the gas", "ligands": {"OEt": "ethoxo", "OH": "hydroxo"}, "about": "Each species is calculated as one uncharged molecule in vacuum, in its lowest form found, whatever its form in a real solid, liquid or vapour. Molecules are chosen to fill series, and some have never been made.", "series": ["Loss of an alkene from OEt in M(OEt)3, in the gas", "Loss of an alkene from X in SbX3, in the gas"], "method": {"program": "The DFT code, in Gaussian basis sets, with all electrons and scalar relativity (X2C).", "structures": "Shapes, conformers and spins were searched with the learned potential OrbMol-v2. The lowest few of each spin were then relaxed in PBE0-D3(BJ), which also gave the harmonic vibrations. That used x2c-TZVPPall on C and H, and the energies' basis on other atoms.", "energies": "Single points on those structures, each with a search for lower electronic states, in x2c-TZVPPall (quadruple zeta from K on) with added diffuse functions, and with no counterpoise correction. Open shells are unrestricted, and so is a singlet where that lowers it. Each species has the spin that is lowest in ωB97M-V, which is the main method. ωB97M(2) is a double hybrid.", "CCSD(T)": "On restricted Hartree–Fock orbitals, in x2c-TZVPPall, plus MP2's change on going to x2c-QZVPPall with added diffuse functions. Hf to Hg instead have cc-pwCVTZ-PP and cc-pwCVQZ-PP, with core potentials. The valence is correlated, with any shells just under it, and the rest is frozen. It isn't extrapolated to a complete basis.", "thermal_terms": "An ideal gas at 1 bar, of rigid rotors with PBE0-D3(BJ)'s unscaled harmonic vibrations. The entropy of modes under about 100 cm⁻¹ is damped by Grimme's formula. Only one conformer counts, so entropies and free energies of floppy molecules are rough. All the methods share these terms, and the spin–orbit shift.", "charges_and_bond_orders": "Intrinsic charges and spin populations come from the DFT code's own form of intrinsic atomic orbitals, and bond orders are Wiberg–Mayer indices in similar orbitals.", "spin_orbit_coupling": "Its shift is that of self-consistent two-component PBE0, in a triple-zeta basis with spin–orbit core potentials on heavy atoms. A light degenerate radical has its first-order lowering instead, and a free F, Cl or Br atom has its hydride's shift plus that lowering (an atom's from the DFT code's built-in PBE atom)."}, "check_against_measurements": "This kind of step is unchecked, as the check had no such case. On 16 measured enthalpies of reductive elimination (of H2, CH4, SiH4 or a halogen, mostly from groups 13 and 14), ωB97M-V is off by a mean of 11 kJ/mol (3.7%), and passes the marks that were set beforehand.", "check_of_the_search": "Of 139 random reactions that were searched again, with 2.5 times the effort and other random starts, 0 of 263 species and 2 of 32 saddles came out over 4 kJ/mol lower. The largest fall in a barrier was 41 kJ/mol (13%). The reaction enthalpies moved by a mean of 0.1 kJ/mol (0.04%). That leaves out 1 whose repeat hadn't ended.", "products_less_reactants": {"enthalpy_at_298_K_kJ_per_mol": {"ωB97M-V": 54.1, "PBE0-D3(BJ)": 65.6, "r²SCAN-D4": 59.0, "ωB97M(2)": 56.1, "CCSD(T)": 51.2}, "agreement": "The 5 values agree on its sign. They span 14 kJ/mol, or 27% of ωB97M-V's.", "its_parts_kJ_per_mol": {"ωB97M-V electronic energy": 66.1, "spin–orbit shift": 0.0, "PBE0-D3(BJ) zero-point energy": -14.8, "heating to 298 K": 2.8}, "PBE0-D3(BJ)_entropy_at_298_K_J_per_mol_K": 162, "ωB97M-V_Gibbs_energy_at_1_bar_kJ_per_mol": {"298 K": 6, "500 K": -29, "700 K": -65}, "D3(BJ)_dispersion's_part_of_PBE0's_value_kJ_per_mol": 11.2}, "barrier": {"path": "One step, in the reactant's spin, in which a hydrogen moves from the alkyl group's second carbon to the ligand's donor atom, whose bond to that group breaks. No other mechanism was searched, and one may be faster.", "search": "It's the lowest found in 48 tries with the learned potential OrbMol-v2, refined in PBE0-D3(BJ). Only the potential's own saddle, which lies close by, was followed downhill to both sides.", "check_against_measurements": "This kind of step is unchecked, as the check had no such case. A check on 9 measured activation energies (of β-hydride elimination from alkyls of B, Al and Ga, and of the decay of SiH4, Si2H6 and GeH4) missed its marks, as only 5 gave a saddle in PBE0. With ωB97M-V added for such saddles, 9 of the same cases give one, and ωB97M-V is off by a mean of 10 kJ/mol (6.3%), and most on Si2H6, whose saddle lies under its products. Its changes between like molecules are 83% off, and too few are clear for a verdict.", "from_the_separate_reactants_to_the_saddle_without_tunnelling": {"enthalpy_at_298_K_kJ_per_mol": {"ωB97M-V": 252.6, "PBE0-D3(BJ)": 246.6, "r²SCAN-D4": 232.0, "ωB97M(2)": 251.5, "CCSD(T)": 253.4}, "agreement": "The 5 values agree on its sign. They span 21 kJ/mol, or 8% of ωB97M-V's.", "its_parts_kJ_per_mol": {"ωB97M-V electronic energy": 274.1, "spin–orbit shift": -0.1, "PBE0-D3(BJ) zero-point energy": -21.2, "heating to 298 K": -0.2}, "PBE0-D3(BJ)_entropy_at_298_K_J_per_mol_K": -4, "ωB97M-V_Gibbs_energy_at_1_bar_kJ_per_mol": {"298 K": 254, "500 K": 254, "700 K": 254}, "D3(BJ)_dispersion's_part_of_PBE0's_value_kJ_per_mol": -1.8}, "saddle_in_PBE0-D3(BJ)": {"imaginary_wavenumber_cm⁻¹": 1886, "breaking": [{"bond": "C–H", "length_Å": 1.357, "order": 0.42}, {"bond": "O–C", "length_Å": 1.942, "order": 0.43}], "forming": [{"bond": "O–H", "length_Å": 1.302, "order": 0.35}], "moving_hydrogen's_intrinsic_charge_e": 0.34, "centre's_intrinsic_charge_e": 1.41, "atoms_Å": "Sb 0.000 0.000 0.000; C -0.640 -2.788 -3.124; C -1.035 -1.643 -2.224; O -0.154 -1.594 -1.119; H 0.371 -2.644 -3.509; H -0.665 -3.731 -2.576; H -1.325 -2.862 -3.972; H -1.004 -0.698 -2.782; H -2.066 -1.777 -1.872; C -3.768 0.878 -1.410; C -2.846 1.810 -0.912; O -1.880 0.455 0.090; H -4.750 0.819 -0.957; H -2.895 0.152 -0.667; H -3.688 0.572 -2.445; H -2.000 2.136 -1.503; H -3.071 2.405 -0.037; C 1.807 0.665 -3.199; C 1.568 1.519 -1.973; O 0.276 1.324 -1.438; H 1.052 0.872 -3.959; H 1.756 -0.396 -2.947; H 2.792 0.871 -3.626; H 2.346 1.312 -1.221; H 1.660 2.580 -2.228"}}, "rates": {"method": "Transition-state theory for this one path, with no tunnelling or recrossing. It's capped where the step or its reverse would outrun the collisions of hard spheres 5 Å across. It's the forward rate alone, in the high-pressure limit, so a small molecule at a reactor's pressure can be far slower, and a surface far faster. The rates aren't checked against measurements, and an error of 10 kJ/mol changes one 8-fold at 300 °C. The methods share their entropies, whose error can be tenfold too, and isn't in the spread.", "200 °C": {"log10_of_the_rate_per_s": {"ωB97M-V": -15.1, "PBE0-D3(BJ)": -14.4, "r²SCAN-D4": -12.8, "ωB97M(2)": -14.9, "CCSD(T)": -15.2}, "spread_across_methods_in_powers_of_ten": 2.4, "in_ωB97M-V": {"set_by": "the saddle", "ΔH_kJ_per_mol": 254, "log10_of_the_prefactor_of_exp(−ΔH/RT)_per_s": 12.9}}, "300 °C": {"log10_of_the_rate_per_s": {"ωB97M-V": -10.1, "PBE0-D3(BJ)": -9.5, "r²SCAN-D4": -8.2, "ωB97M(2)": -10.0, "CCSD(T)": -10.1}, "spread_across_methods_in_powers_of_ten": 1.9, "in_ωB97M-V": {"set_by": "the saddle", "ΔH_kJ_per_mol": 254, "log10_of_the_prefactor_of_exp(−ΔH/RT)_per_s": 13.1}}, "400 °C": {"log10_of_the_rate_per_s": {"ωB97M-V": -6.6, "PBE0-D3(BJ)": -6.1, "r²SCAN-D4": -5.0, "ωB97M(2)": -6.5, "CCSD(T)": -6.6}, "spread_across_methods_in_powers_of_ten": 1.7, "in_ωB97M-V": {"set_by": "the saddle", "ΔH_kJ_per_mol": 254, "log10_of_the_prefactor_of_exp(−ΔH/RT)_per_s": 13.2}}}, "species": [{"species": "Sb(OEt)3", "name": "triethoxoantimony", "formula": "C6H15O3Sb", "spin": "singlet", "starts_relaxed": {"by the learned potential": 48, "by DFT, until clearly higher": 3}, "in_PBE0-D3(BJ)": {"bonds_to_the_centre": [{"ligand": "OEt", "count": 1, "distances_Å": {"Sb–O": 1.95}, "bond_order": 0.75, "relaxed_force_constant_N_per_m": 307, "ligand's_intrinsic_charge_e": -0.49}, {"ligand": "OEt", "count": 1, "distances_Å": {"Sb–O": 1.936}, "bond_order": 0.78, "relaxed_force_constant_N_per_m": 326, "ligand's_intrinsic_charge_e": -0.47}, {"ligand": "OEt", "count": 1, "distances_Å": {"Sb–O": 1.96}, "bond_order": 0.72, "relaxed_force_constant_N_per_m": 300, "ligand's_intrinsic_charge_e": -0.49}], "angles_degrees": {"O–Sb–O": [93, 96, 101]}, "centre's_charge_e": {"intrinsic": 1.45, "Bader": 1.91}, "dipole_moment_D": 1.33, "highest_filled_level_eV": -7.47, "orbital_gap_eV": 6.8, "zero_point_energy_kJ_per_mol": 552.6, "entropy_at_298_K_J_per_mol_K": 515, "strongest_harmonic_infrared_bands_[cm⁻¹,km/mol]": [[613, 88], [932, 81], [1091, 306], [1127, 78], [1136, 145]], "atoms_Å": "Sb 0.000 0.000 0.000; C -0.386 -4.102 -1.075; C -0.678 -2.628 -1.218; O -0.157 -1.942 -0.096; H 0.690 -4.277 -1.029; H -0.835 -4.493 -0.160; H -0.792 -4.656 -1.924; H -0.234 -2.245 -2.145; H -1.760 -2.461 -1.285; C -1.967 1.891 -2.707; C -2.095 0.525 -2.075; O -1.714 0.558 -0.707; H -2.329 1.869 -3.737; H -0.922 2.206 -2.717; H -2.550 2.627 -2.151; H -3.135 0.184 -2.102; H -1.493 -0.196 -2.635; C 2.375 -0.399 -3.487; C 2.122 -0.428 -1.999; O 0.892 0.218 -1.732; H 2.407 0.630 -3.849; H 1.580 -0.924 -4.020; H 3.327 -0.880 -3.724; H 2.102 -1.466 -1.643; H 2.940 0.080 -1.471"}}, {"species": "Sb(OH)(OEt)2", "name": "diethoxo(hydroxo)antimony", "formula": "C4H11O3Sb", "spin": "singlet", "starts_relaxed": {"by the learned potential": 40, "by DFT, until clearly higher": 3}, "in_PBE0-D3(BJ)": {"bonds_to_the_centre": [{"ligand": "OH", "count": 1, "distances_Å": {"Sb–O": 1.945}, "bond_order": 0.78, "relaxed_force_constant_N_per_m": 332, "ligand's_intrinsic_charge_e": -0.49}, {"ligand": "OEt", "count": 1, "distances_Å": {"Sb–O": 1.946}, "bond_order": 0.76, "relaxed_force_constant_N_per_m": 315, "ligand's_intrinsic_charge_e": -0.48}, {"ligand": "OEt", "count": 1, "distances_Å": {"Sb–O": 1.96}, "bond_order": 0.72, "relaxed_force_constant_N_per_m": 307, "ligand's_intrinsic_charge_e": -0.49}], "angles_degrees": {"O–Sb–O": [89, 96, 101]}, "centre's_charge_e": {"intrinsic": 1.46, "Bader": 1.91}, "dipole_moment_D": 1.7, "highest_filled_level_eV": -7.66, "orbital_gap_eV": 6.82, "zero_point_energy_kJ_per_mol": 403.6, "entropy_at_298_K_J_per_mol_K": 458, "strongest_harmonic_infrared_bands_[cm⁻¹,km/mol]": [[574, 91], [871, 96], [1090, 170], [1103, 84], [1132, 109]], "atoms_Å": "Sb 0.000 0.000 0.000; O -1.887 -0.407 -0.240; H -2.173 -1.030 0.435; C -0.493 -3.144 -2.136; C 0.327 -2.795 -0.916; O 0.813 -1.465 -0.990; H -0.816 -4.187 -2.093; H 0.097 -3.003 -3.043; H -1.377 -2.509 -2.197; H 1.199 -3.452 -0.839; H -0.265 -2.945 -0.004; C 0.767 -2.185 3.569; C 1.131 -1.347 2.369; O -0.057 -0.912 1.734; H 0.192 -3.060 3.263; H 1.668 -2.527 4.084; H 0.164 -1.607 4.271; H 1.745 -1.934 1.674; H 1.733 -0.484 2.686"}}, {"species": "C2H4", "name": "ethylene", "formula": "C2H4", "smiles": "C=C", "spin": "singlet"}], "run_times": ["search over shapes, conformers and spins, with the learned potential OrbMol-v2, 3 runs (6 to 25 atoms): 14 to 200 s each on 4 vCPUs (AMD EPYC, Intel Xeon).", "PBE0-D3(BJ) relaxations and vibrations, in the DFT code (25 atoms): 173 s on 16 vCPUs (AMD EPYC).", "single points in four functionals, with PBE0's charges and bond orders, in the DFT code, 2 runs (25 atoms): 75 to 76 s each on 16 vCPUs (AMD EPYC).", "PBE0-D3(BJ) relaxations and vibrations, in the DFT code (19 atoms): 218 s on 8 vCPUs (AMD EPYC).", "single points in four functionals, with PBE0's charges and bond orders, in the DFT code (19 atoms): 90 s on 8 vCPUs (AMD EPYC).", "PBE0-D3(BJ) relaxations and vibrations, in the DFT code (6 atoms): 10 s on 4 vCPUs (AMD EPYC).", "single points in four functionals, with PBE0's charges and bond orders, in the DFT code (6 atoms): 17 s on 4 vCPUs (AMD EPYC).", "PBE0 single points without and with spin–orbit coupling, in the DFT code, 3 runs (19 to 25 atoms): 9 to 14 s each on 8 vCPUs (AMD EPYC).", "CCSD(T) in a triple-zeta basis, and MP2 in a quadruple-zeta one, in the DFT code (25 atoms): 29 s on one H200.", "CCSD(T) in a triple-zeta basis, and MP2 in a quadruple-zeta one, in the DFT code (19 atoms): 324 s on 16 vCPUs (AMD EPYC).", "PBE0 single points without and with spin–orbit coupling, in the DFT code (6 atoms): 3 s on 4 vCPUs (AMD EPYC).", "CCSD(T) in a triple-zeta basis, and MP2 in a quadruple-zeta one, in the DFT code (6 atoms): 5 s on 4 vCPUs (AMD EPYC).", "search for the saddle point, with the learned potential OrbMol-v2 (25 atoms): 685 s on 4 vCPUs (AMD EPYC).", "PBE0-D3(BJ) saddle search and vibrations, in the DFT code (25 atoms): 88 s on 16 vCPUs (AMD EPYC).", "CCSD(T) in a triple-zeta basis, and MP2 in a quadruple-zeta one, in the DFT code (25 atoms): 29 s on one H100."]}